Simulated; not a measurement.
{"film": "amorphous In–Ga–Zn oxide (In:Ga:Zn = 2:1:3)", "defect": "two H in an oxygen vacancy", "method": "Plane-wave PAW DFT in VASP 6.6.1, with the potentials In_d, Ga_d_GW, Zn, O and H, at 450 eV, in a periodic amorphous cell of about 72 metal atoms, made self-consistent at the one k-point (¼, ¼, ¼). Each run begins with a rough one in PBEsol, which in a charged cell gives a BRMIX warning, as it starts from neutral atoms. Every run is a single point at a structure that r²SCAN relaxed in our DFT code, in a cell that a learned potential had quenched. A defect's structure is a minimum from a search about one site. It needn't be the lowest there, nor its charge the stable one. The cell has one defect for about 100 O, and a uniform background cancels any charge. Its O are matched to the perfect film's by the least movement, which also names any vacant site, and a distance from the defect is from the nearest of that site and its H. r²SCAN and LAK are meta-GGAs, and HSE06 is a screened hybrid. A shift is a core electron's binding energy, as XPS sees it, less its element's mean in the perfect cell. An initial-state shift has no hole, and is that of the depth of r²SCAN's 1s level, for the metals too. A shift with the hole comes from the cost in total energy of taking an electron from one atom's O 1s, In 3d, Ga 2p or Zn 2p shell and out of the cell, while the valence electrons relax, without spin, and the atoms and the other core electrons are held. That cost less the 1s level's depth is set against its mean over eight O, or two atoms of that metal, drawn at random from the perfect cell, and the difference is added to the initial-state shift. A defect's cell is aligned with the perfect one on the levels of the half of the atoms that lie furthest from the defect. The atoms described are any hydroxyl's O, the nearest metal to any H on metal and, where electrons are trapped, the nearby metal or pair of metals whose spheres gain most s electrons in r²SCAN. Beside an H, those must also match the metals that hold the electrons in our DFT code. If that leaves no O or no metal, the most changed one is added, which is that within 4 Å whose 1s level the defect moves most, up or down. In, Ga and Zn count as bonded to O within 2.65, 2.35 and 2.5 Å, and to H within 2.45, 2.2 and 2.25, and H to O within 1.3.", "film's_making": "The film is modelled by 7 cubic, periodic and stoichiometric cells of 162 atoms, with no surface and no hydrogen of their own. A learned potential cooled each from a melt, at 10 K/ps from 1,900 to 700 K, at no pressure. 3 more of this film's cells were dropped for beginning to crystallise. r²SCAN relaxed the cells to zero pressure, though a cube keeps a shear stress of about 1 GPa, and aged them: it put a vacancy (neutral, and +2) or a proton at each O, or a hydride beside each metal atom, relaxed, undid that and relaxed again, and kept any form that was over 0.04 eV lower with no O–O or metal–metal bond. A wider search can still find lower ones. A sputtered or ALD film isn't made so, and its structure may differ.", "known_errors": "An initial-state shift can have the wrong sign beside a defect: in our first 450 or so defects, r²SCAN's hole added 0.4 to 1.0 eV at a hydroxyl, and took 0.3 to 1.0 eV from a metal with trapped electrons, 0.2 ± 0.1 from a hydride's metal and 0.1 ± 0.2 from an O beside a vacancy. Beside a charged defect that was alone, with no free carriers, the shifts would be roughly 0.2 eV higher for each positive charge and lower for each negative one, which can be 100% of them, and that isn't added. The few drawn atoms leave the zero of the shifts with a hole unsure by about 0.04 eV, or 8% of a shift of 0.5 eV. In five defects' cells, a cutoff of 600 eV or four k-points moved r²SCAN's shifts by at most 0.01 eV, or 2% of their mean size. Between gases, such shifts were within about 5% of those of PySCF with all electrons, though each metal had only two or three gases. No larger cell was tried, and no second code has repeated a film.", "lab_check": "Against hydroxyls' measured O 1s shifts in eight crystalline hydroxides and oxyhydroxides, r²SCAN's were 14% (0.16 eV) off on average, mostly too small, which passes our bar of 25%. LAK's and HSE06's were 12% off. In amorphous InGaZnO₄, ZnGa₂O₄ and ZnAl₂O₄, seven separations of O 1s from a metal's line, less the same in that metal's own oxide, were 92% (0.23 eV) off in r²SCAN, which misses that bar, though the sources themselves scatter by 0.1 to 0.3 eV. The shifts of metal–metal bonds in GaSe and InSe had the right sign and were 33% too small, but are too few for a test. No shift at a vacancy or a hydride was checked.", "series": "XPS shifts: pairs of H in oxygen vacancies in amorphous In–Ga–Zn oxide (In:Ga:Zn = 2:1:3)", "cell": {"name": "cell 6, site 119", "atoms_with_no_defect": "In24 Ga12 Zn36 O90", "side_Å": 12.56, "film's_density_g/cm³": 6.06}, "charge": "0", "hydrogen_is": "two H on metals", "metals_about_the_vacant_site_in_the_perfect_film": "In3Zn", "atoms_within_4_Å_of_the_defect_or_described_below,_by_their_numbers_in_this_cell,_xyz_in_Å": "the vacant site: -0.80 0.62 -0.15; H 161: 0.00 0.00 0.00; H 162: -1.59 1.42 -0.42; In 10: -0.47 -0.93 -1.42; In 11: -1.01 2.48 -1.77; Zn 66: -3.33 0.92 -0.72; Zn 40: 1.02 1.47 0.87; O 92: -0.57 1.55 1.96; O 80: -0.53 -1.76 1.66; In 20: -1.91 -0.12 1.94; O 139: -3.40 1.24 1.28; O 93: 2.44 0.04 0.63; O 140: -2.91 1.93 -2.53; O 119: -2.15 3.96 0.13; O 79: 0.08 0.81 -2.65; Zn 63: -2.31 2.85 1.72; O 122: -2.70 -0.96 -1.20; O 136: 1.37 -2.25 -0.75; In 17: 1.56 -1.83 1.43; O 141: 0.76 3.06 -0.45; Zn 52: 2.81 -0.91 -1.07; Zn 58: -0.34 4.54 0.41; O 150: -5.20 1.51 -0.76; Zn 39: 2.05 0.93 -3.04; O 152: -0.56 -2.23 -3.03; Zn 50: -3.17 -2.40 0.13; O 130: -0.99 4.27 -3.00; Zn 69: -4.78 2.71 -2.27; O 160: 2.24 2.30 2.29", "atoms": [{"line": "O 1s of atom 92", "is": "the most changed O within 4 Å", "neighbours_(and_how_many_O_each_metal_has)": "Zn at 1.94 Å (4 O), Zn at 2.00 Å (4 O), In at 2.14 Å (5 O), Zn at 2.18 Å (4 O)", "from_the_defect_Å": 2.32, "in_the_perfect_film": "Zn at 1.94 Å (4 O), Zn at 1.94 Å (5 O), Zn at 2.10 Å (4 O), In at 2.19 Å (6 O)", "moved_from_there_Å": 0.28, "initial-state_shift_in_r²SCAN_eV": -0.24, "of_which_the_change_from_the_perfect_film_eV": 0.51, "shift_with_the_hole_eV": {"r²SCAN": -0.39, "LAK": -0.44, "HSE06": -0.43}}, {"line": "In 3d of atom 10", "is": "the nearest metal to an H on metal", "neighbours": "O at 2.07, 2.20, 2.25 and 2.36 Å; H at 1.76 Å; nearest metal In at 3.29 Å", "from_the_defect_Å": 1.76, "in_the_perfect_film": "O at 2.05, 2.08, 2.21, 2.23 and 2.26 Å; nearest metal Zn at 3.29 Å", "moved_from_there_Å": 0.1, "initial-state_shift_in_r²SCAN_eV": 0.49, "of_which_the_change_from_the_perfect_film_eV": 0.25, "shift_with_the_hole_eV": {"r²SCAN": 0.28, "LAK": 0.3, "HSE06": 0.27}}, {"line": "In 3d of atom 11", "is": "the nearest metal to an H on metal", "neighbours": "O at 2.12, 2.17, 2.18 and 2.29 Å; H at 1.82 Å; nearest metal Zn at 2.99 Å", "from_the_defect_Å": 1.82, "in_the_perfect_film": "O at 2.08, 2.19, 2.20, 2.28, 2.29 and 2.48 Å; nearest metal Zn at 3.05 Å", "moved_from_there_Å": 0.2, "initial-state_shift_in_r²SCAN_eV": 0.16, "of_which_the_change_from_the_perfect_film_eV": -0.13, "shift_with_the_hole_eV": {"r²SCAN": 0.01, "LAK": 0.01, "HSE06": 0.0}}], "other_atoms_within_4_Å": {"columns": "the atom (and its neighbours), its distance from the defect in Å, its initial-state shift in r²SCAN, and the change in that from the perfect film, in eV", "rows": ["Zn 66 (4 O and 1 H, was 4 O) 1.83 -0.10 0.08", "Zn 40 (4 O and 1 H, was 5 O) 1.99 0.31 0.51", "O 80 (In2Ga) 2.47 0.06 0.01", "In 20 (5 O, was 6 O) 2.48 -0.13 0.28", "O 139 (InZn3) 2.49 -0.44 0.07", "O 93 (In2Zn2) 2.52 0.32 0.03", "O 140 (InGaZn2) 2.54 -0.65 -0.39", "O 119 (Zn3, was InZn3) 2.66 0.02 -0.21", "O 79 (In2Zn2) 2.66 0.13 0.12", "Zn 63 (4 O) 2.67 0.02 0.15", "O 122 (InGaZn2) 2.69 0.60 0.16", "O 136 (In3Zn) 2.73 0.06 -0.23", "In 17 (6 O) 2.80 0.13 0.01", "O 141 (InGaZn2) 2.87 0.74 0.01", "Zn 52 (4 O) 3.14 0.52 -0.07", "Zn 58 (4 O) 3.47 0.47 0.04", "O 150 (InZn3) 3.62 -0.69 -0.03", "Zn 39 (4 O) 3.78 0.23 -0.03", "O 152 (In4) 3.80 0.06 0.00", "Zn 50 (4 O) 3.85 -0.08 0.01", "O 130 (InGaZn2) 3.89 0.63 0.17", "Zn 69 (5 O) 3.90 -0.71 -0.14", "O 160 (InZn3) 3.95 0.67 0.13"]}, "initial-state_shifts_in_r²SCAN_of_the_cell's_89_O": {"mean_change_from_the_perfect_film_of_the_14_within_4_Å_eV": 0.02, "greatest_eV": {"here": 0.92, "at_the_same_sites_in_the_perfect_film": 0.96}, "number_over_+0.8_eV": {"here": 1, "at_the_same_sites_in_the_perfect_film": 1}}, "mean_seconds_for_one_hole_on_16_vCPUs,_with_the_last_two_starting_from_r²SCAN's_orbitals": {"the start in PBEsol": 248, "r²SCAN": 429, "LAK": 481, "HSE06": 2699}, "run_times": ["r²SCAN ground state, with core levels and field gradients, in VASP, 2 runs (162 to 163 atoms): 446 to 612 s each on 16 vCPUs (Intel Xeon).", "single points with a core hole in r²SCAN, then LAK, then HSE06, in VASP, 3 runs (163 atoms): 3,123 to 4,609 s each on 16 vCPUs (AMD EPYC, Intel Xeon).", "LAK ground state, with core levels and field gradients, in VASP (163 atoms): 889 s on 16 vCPUs (Intel Xeon).", "HSE06 ground state, with core levels and field gradients, in VASP (163 atoms): 4,176 s on 16 vCPUs (AMD EPYC)."]}